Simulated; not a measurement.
{"formula": "ThPd", "space_group": "Pnma", "property": "relaxed structure and formation energy", "method": {"name": "r²SCAN", "program": "our DFT code", "known_error": "On alloys and other crystals with few anions or none in our tests, it missed measured formation enthalpies by 0.05 eV per atom and volumes by 1.5% on average. Its competing phases and elements may have used one too. Put on one zero, their energies agreed within 0.13 meV per atom in nine of ten, but about one magnetic run in fifty ended in another state."}, "notes": ["The values with spin–orbit coupling rest on a further run, with no atom moved. All the others leave it out. In our tests on ThN and ThTe, the coupling raised the formation energy by 0.01 eV per atom in our DFT code, but by 0.06 and 0.03 in VASP.", "The hull is built from a list of measured and predicted phases of these elements, in the same method. Most of those were relaxed by a learned potential and then loosely by DFT, which in a few left the potential's cell as it was.", "In our tests the cohesive energies of 22 transition metals missed by 0.4 eV per atom on average, and a compound carries its elements' errors in proportion.", "In our tests the cohesive energies of Th to Cm missed by up to 1 eV per atom.", "The states at the Fermi level are averaged over about 0.1 eV.", "The formation energy is relative to fcc Th and fcc Pd (ferromagnetic in r²SCAN, unlike the real metal; the moments lower it by about 10 meV per atom).", "Thorium has no stable isotope, so this crystal is radioactive."], "structure": {"cell": {"a": 7.313, "b": 4.562, "c": 5.856}, "sites": [["Th", "4c", 0.1804, 0.25, 0.1396], ["Pd", "4c", 0.0477, 0.25, 0.6492]], "relaxed_in": "r²SCAN", "before_relaxation": {"source": "a measured one from the Crystallography Open Database", "space_group": "Pnma", "cell": {"a": 7.249, "b": 4.571, "c": 5.856}, "sites": [["Th", "4c", 0.18, 0.25, 0.124], ["Pd", "4c", 0.03, 0.25, 0.63]]}}, "values": {"formation_energy_eV_per_atom": -0.766, "energy_above_hull_meV_per_atom": 0, "cohesive_energy_eV_per_atom": 5.79, "band_gap_eV": 0.0, "states_at_fermi_level_per_eV_per_atom": 0.83, "unenhanced_sommerfeld_coefficient_mJ_per_K2_per_mol_of_atoms": 1.96, "density_g_per_cm3": 11.51, "volume_Å3_per_atom": 24.42, "magnetic_order": "none", "formation_energy_with_spin_orbit_eV_per_atom": -0.785, "band_gap_with_spin_orbit_eV": 0.0, "states_at_fermi_level_with_spin_orbit_per_eV_per_atom": 0.82, "dimensions_of_bonding": 3, "is_polar": false, "nearest_neighbours_Å": {"Pd–Pd": 2.96, "Th–Pd": 3.03}, "neighbours": {"Th": "7 Pd at 3.03 to 3.17 Å and 8 Th (6 at 3.85 and 2 at 3.88 Å)", "Pd": "2 Pd at 2.96 Å and 7 Th at 3.03 to 3.17 Å"}, "lowest_mixture_of_other_formulas": [{"formula": "Th3Pd4", "space_group": "R-3", "share_of_atoms": 0.7, "formation_energy_eV_per_atom": -0.824, "structure_is_from": "the Materials Project"}, {"formula": "Th2Pd", "space_group": "I4/mcm", "share_of_atoms": 0.3, "formation_energy_eV_per_atom": -0.513, "structure_is_from": "the Materials Project"}], "energy_above_that_mixture_meV_per_atom": -35}, "measured": ["Measured at an unlisted temperature: a = 7.249 Å, b = 4.571 Å and c = 5.856 Å (Thomson, Acta Crystallographica 17, 64, 1964; COD 2310257). The relaxed volume is 0.7% larger. In the measured cell, the relaxed fractional coordinates put every atom within 0.18 Å of its measured place. One Pd atom's 2 nearest Pd in the measured crystal lie at a mean of 2.78 Å, and in the relaxed one the same atoms lie at a mean of 2.96 Å. Either the calculation or the measurement may be at fault, since published coordinates are often much less sure than the cell.", "Measured: volume 24.25 Å³/atom (diffraction)."], "notes_on_the_results": {"notes": ["DFT reaches this structure both by itself and after a learned potential has taken the relaxation's first steps. No distortion of lower symmetry was looked for, except any that an order of spins or orbitals brings, so the crystal may be unstable against one.", "Another structure of this formula, one from our own calculations in space group P-1, lies 2 meV per atom above the crystal, which counts as a tie, and its volume is about 2% smaller.", "The relaxed crystal is itself among the listed phases, one from the Materials Project, and the Materials Project or the COD lists a sample in its space group.", "No lower state came from starting with parallel or opposed spins."]}, "run_times": {"relaxation_and_ground_state": ["Our DFT code, r²SCAN single point, 14 runs (8 atoms): from 12 s (160 k-points, light settings) to 64 s (160 k-points, spin-polarised, light settings) on 4 vCPUs (AMD EPYC), summing to 6.5 min.", "Our DFT code, r²SCAN single point, 4 runs (16 atoms, spin-polarised, light settings): from 18 s to 42 s (both of those: 105 k-points) on 16 vCPUs (AMD EPYC), summing to 1.7 min.", "Our DFT code, r²SCAN relaxation, 2 runs (8 atoms): 14 s (200 k-points, 6 steps) and 14 s (480 k-points, 4 steps) on 16 vCPUs (AMD EPYC).", "Our DFT code, r²SCAN relaxation (8 atoms, 72 k-points, 5 steps): 18 s on 4 vCPUs (AMD EPYC).", "Our DFT code, r²SCAN single point with band energies (8 atoms, 240 k-points, bands at 212 k-points): 10 s on 16 vCPUs (AMD EPYC).", "Our DFT code, r²SCAN single point with density of states (8 atoms, 108 k-points, 864-point k-mesh for the density of states): 10 s on 16 vCPUs (AMD EPYC).", "Our DFT code, r²SCAN+SOC single point with density of states (8 atoms, 108 k-points, 864-point k-mesh for the density of states): 29 s on 16 vCPUs (AMD EPYC).", "Together these used 75 vCPU-minutes."]}}